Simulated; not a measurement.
{"formula": "C7H9Cl3GaN", "space_group": "P-1", "property": "band gap", "method": {"name": "HSE06, without phonons or spin–orbit coupling, but for the values that name the coupling", "program": "dft", "known_error": "In our tests on crystals of molecules or rare-gas atoms, HSE06's gap was 2 to 4.6 eV narrower than our G₀W₀'s and 3.8 narrower than one measured band gap, though 0.3 above one edge of absorption."}, "notes": ["Coordinates of k are in the reciprocal axes of the conventional cell."], "values": {"band_gap_eV": 4.78, "gap_type": "direct", "valence_top_at": "zone-boundary point k = (0, 0.5, −0.5)", "conduction_bottom_at": "zone-boundary point k = (0, 0.5, −0.5)", "least_direct_gap_eV": 4.78, "band_gap_with_spin_orbit_eV": 4.78}, "structure": {"cell": {"a": 6.82, "b": 9.08, "c": 9.377, "alpha": 89.23, "beta": 71.87, "gamma": 71.37}, "sites": [["N", "2i", 0.1293, 0.122, 0.2417], ["H", "2i", 0.0608, 0.5534, 0.3028], ["H", "2i", 0.1018, 0.8121, 0.8681], ["H", "2i", 0.1531, 0.3984, 0.8876], ["H", "2i", 0.2513, 0.5468, 0.9282], ["H", "2i", 0.3613, 0.4417, 0.7491], ["H", "2i", 0.3234, 0.4841, 0.4392], ["H", "2i", 0.3495, 0.3056, 0.5242], ["H", "2i", 0.3554, 0.0714, 0.3548], ["H", "2i", 0.4609, 0.6897, 0.6503], ["Ga", "2i", 0.153, 0.9013, 0.2221], ["C", "2i", 0.012, 0.7699, 0.8105], ["C", "2i", 0.0441, 0.612, 0.7897], ["C", "2i", 0.0803, 0.4308, 0.2853], ["C", "2i", 0.2099, 0.4941, 0.8427], ["C", "2i", 0.228, 0.3193, 0.3381], ["C", "2i", 0.2463, 0.1641, 0.3144], ["C", "2i", 0.3664, 0.3584, 0.4176], ["Cl", "2i", 0.1647, 0.1028, 0.7744], ["Cl", "2i", 0.2402, 0.8024, 0.4145], ["Cl", "2i", 0.4083, 0.7882, 0.0147]], "relaxed_in": "r²SCAN+rVV10", "starting_structure": "a measured one from the Crystallography Open Database"}, "ground_state": {"method": "r²SCAN+rVV10", "program": "dft", "energy_above_hull_meV_per_atom": 104, "band_gap_eV": 3.97, "magnetic_order": "none"}, "notes_on_the_results": {"notes": ["Spin–orbit coupling doesn't change the gap in r²SCAN on this structure, and so is taken not to change HSE06's.", "The remaining notes are on the crystal's structure and ground state.", "Its volume ends 6% smaller than in the measured structure from which it began. The calculation leaves out thermal and zero-point expansion."]}, "run_times": {"this_property": ["HSE06 single point with band energies (42 atoms, 12 k-points, bands at 6 k-points): 26 s on 16 vCPUs (Intel Xeon).", "r²SCAN single point, 2 runs (42 atoms): 7 s (18 k-points) and 32 s (90 k-points) on 16 vCPUs.", "r²SCAN single point with band energies, 3 runs (42 atoms, 18 k-points): from 5 s (bands at 15 k-points) to 24 s (bands at 94 k-points) on 16 vCPUs (AMD EPYC), summing to 39 s.", "r²SCAN+SOC single point with band energies (42 atoms, 18 k-points, with a search for the band edges over many further k-points): 23 s on 16 vCPUs (Intel Xeon).", "Together these used 34 vCPU-minutes.", "Of these, the runs added for a study of the band edges with spin–orbit coupling (methods run: r²SCAN, r²SCAN+SOC) used 27 vCPU-minutes.", "A calculation may also rest on runs that weren't added for it."]}}